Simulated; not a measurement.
{"property": "core-level binding energies and their shifts (XPS)", "surface": "bare anatase TiO₂(101)", "species": "The face's own top atoms, with nothing added.", "structure_from": "r²SCAN+rVV10 in our DFT code relaxed it.", "series": ["Core levels of bare oxides, changing the oxide", "Core levels of bare TiO₂ and SrTiO₃, changing the form and face"], "slab": "The slab was cut from the bulk crystal, with 4 corrugated layers, of which the lowest is held. Its back is bare and relaxed. Here its cell has 96 O and 48 Ti in all, on 1.16 nm².", "definition": "A binding energy is the energy that takes one electron out of that atom's core shell, with the other electrons relaxed and the nuclei held, as in the main line of an X-ray photoelectron spectrum (XPS). It counts from the clean face's vacuum level, with the substrate's own lines held where they are on the clean face, as spectra are aligned in practice. A measured spectrum counts from the sample's Fermi level, and so lies several eV lower, so it's the distances between the lines here, the substrate's included, that compare with one. A shift is this line less the other, so that a positive one is a higher binding energy. Its initial-state part is the change in the depth of the shell's Kohn–Sham level without a hole, and its final-state part is the rest, which is negative where the hole is better screened. Satellites, multiplets and vibrations are left out.", "method": "Plane-wave PAW DFT in VASP 6.6.1, in r²SCAN, HSE06 and PBEsol, all on that one structure, with a cutoff of 450 eV, real-space projectors, Gaussian smearing of 0.05 eV, the Γ point, and the Coulomb kernel cut off across the vacuum. The PAW files are O and Ti_sv. Each energy is the difference of two self-consistent total energies, with and without the hole (ΔSCF). The hole is spherical and has no spin, and the rest of the core is frozen. The runs have no spin. The electron leaves the slab. Our own classical correction turns the thin slab, with a hole in every cell, into a thick solid with one hole. It treats the hole as a charge in a layered dielectric (after Komsa and Pasquarello, Phys. Rev. Lett. 110, 095505, 2013), whose permittivity is the slab's own answer to a field in r²SCAN. With a hole the bands' fillings are held, with few or no empty bands, so VASP's warnings of too few bands and of their order are expected. The energy is minimised until a step gains under 3 meV, or for at most 16 steps (twice, if those still gain over 30), in PBEsol from the ground state's orbitals, and then in each other functional from the last one's. That aims at the state which grows out of the ground state, though where the hole pulls an empty level down, electrons can drift into it. Charges are Bader's, from critic2, and count the hole's own. They're only a rough guide to a shift, since a hole makes its atom's basin swell, and the border between two atoms of one element moves easily. A bond here is a distance within about 0.4 Å of the sum of two covalent radii.", "scale": "The calculation gives only differences, so each functional is made to match one measured line of each element, which no shift depends on: O 1s at 539.9 eV in H2O gas (as given by Ozaki et al., 2016); Ti 2p3/2 at 453.8 eV from the Fermi level in titanium (as given by the X-Ray Data Booklet), with HSE06 made to match r²SCAN on TiCl4 gas instead. ", "known_errors": "Our lab check was on OH, water and small molecules on oxides, half of them on TiO₂. r²SCAN missed 14 measured shifts between two lines of one element in one sample by 0.30 eV on average, or 11% of their mean size (HSE06 by 0.31 eV and PBEsol by 0.29 eV), and by 1.1 at most, and had the right sign in 14 of the 14 of 0.2 eV or more. It missed 4 distances between lines of unlike elements by 0.34 eV on average, or 0.16% (HSE06 by 0.26 eV and PBEsol by 0.53 eV), and by 0.5 at most. That met our own marks. A transition metal's own line in a compound is less sure: r²SCAN missed 6 measured shifts of Ti, Cr, Fe and Co between gases by 0.45 eV on average, or 18% (HSE06 by 0.30 eV). The scale of Ti is set in a metallic crystal, and carries over to other materials less well. On such scales r²SCAN's binding energies of gases were off from measurements by -0.1 to +0.1 eV for Sn, -1.2 to -0.3 eV for Ti, -1.1 to -0.3 eV for Cr, +0.3 to +0.4 eV for Fe and +0.2 to +0.9 eV for Co (at most 0.3%), and no other element was tested. A distance between such a line and another element's has that error too, and shifts between like compounds should be surer. On the molecules by which we chose the PAW files, r²SCAN's shifts differed on average from those of all-electron PySCF, whose whole core relaxes, by 0.03 eV for O (2%; 8 molecules; 0.05 eV in the final-state part alone) and 0.09 eV for Ti (3%; 3 molecules; 0.10 eV in the final-state part alone). In tests on a few insulators and semiconductors, a line moved by 0.03 eV on average and 0.16 at most with the holes twice as far apart, at the same coverage (21 holes, in PBEsol); by 0.03 eV on average and 0.10 at most with a thicker slab (9 holes, in PBEsol); by 0.01 eV on average and 0.08 at most with a finer k-mesh (15 holes, in PBEsol); by 0.03 eV on average and 0.13 at most with a cutoff of 600 eV and exact projectors (9 holes, in r²SCAN). Between our thin slabs of one compound, the distance of the substrate's own lines from each other varies by up to about 0.4 eV (0.7 in SrTiO₃). A line also depends on its structure: bonds 0.02 Å shorter moved one molecule's Hf 4f by 0.22 eV.", "substrate": {"about": "Its own lines are of a hole on one atom near the clean slab's middle, which is only 6 Å under its outermost atoms, moved by their initial-state shifts to the mean of that element's atoms there.", "binding_energy_eV": {"Ti 2p3/2": {"r²SCAN": 463.4, "HSE06": 463.7, "PBEsol": 462.98}, "O 1s": {"r²SCAN": 535.58, "HSE06": 535.64, "PBEsol": 535.67}}, "electronic_permittivity_in_the_slab's_middle_in_r²SCAN": 5.3}, "lines": [{"line": "O 1s", "atom": "O1", "which_is": "O bonded to 2 Ti", "atoms_like_it_with_itself": 6, "bond_lengths_ang": {"Ti": [1.82, 1.84]}, "height_over_the_clean_face's_outermost_heavy_atom_ang": 0.0, "binding_energy_eV": {"r²SCAN": 535.58, "HSE06": 535.64, "PBEsol": 535.68}, "shifts": [{"from": "the substrate's own line", "eV": {"r²SCAN": 0.0, "HSE06": -0.01, "PBEsol": 0.01}, "initial-state_part_in_r²SCAN_eV": -0.12, "final-state_part_in_r²SCAN_eV": 0.12}], "in_r²SCAN": {"bader_charge_without_and_with_the_hole_e": [-1.02, -0.66], "correction_for_the_hole's_images_already_included_eV": 3.02}}, {"line": "Ti 2p3/2", "atom": "Ti2", "which_is": "Ti bonded to 5 O", "atoms_like_it_with_itself": 6, "bond_lengths_ang": {"O": [1.77, 1.82, 1.97, 1.97, 2.03]}, "height_over_the_clean_face's_outermost_heavy_atom_ang": -0.9, "binding_energy_eV": {"r²SCAN": 463.26, "HSE06": 463.49, "PBEsol": 462.86}, "shifts": [{"from": "the substrate's own line", "eV": {"r²SCAN": -0.14, "HSE06": -0.21, "PBEsol": -0.12}, "initial-state_part_in_r²SCAN_eV": -0.43, "final-state_part_in_r²SCAN_eV": 0.29}], "in_r²SCAN": {"bader_charge_without_and_with_the_hole_e": [2.26, 2.06], "correction_for_the_hole's_images_already_included_eV": 2.95}}, {"line": "O 1s", "atom": "O3", "which_is": "O bonded to 3 Ti", "atoms_like_it_with_itself": 6, "bond_lengths_ang": {"Ti": [1.97, 1.97, 1.99]}, "height_over_the_clean_face's_outermost_heavy_atom_ang": -0.6, "binding_energy_eV": {"r²SCAN": 535.92, "HSE06": 536.0, "PBEsol": 535.99}, "shifts": [{"from": "the substrate's own line", "eV": {"r²SCAN": 0.34, "HSE06": 0.36, "PBEsol": 0.32}, "initial-state_part_in_r²SCAN_eV": 0.06, "final-state_part_in_r²SCAN_eV": 0.28}], "in_r²SCAN": {"bader_charge_without_and_with_the_hole_e": [-1.21, -0.77], "correction_for_the_hole's_images_already_included_eV": 3.0}}, {"line": "Ti 2p3/2", "atom": "Ti4", "which_is": "Ti bonded to 6 O", "atoms_like_it_with_itself": 6, "bond_lengths_ang": {"O": [1.84, 1.93, 1.93, 1.99, 2.07, 2.09]}, "height_over_the_clean_face's_outermost_heavy_atom_ang": -1.4, "binding_energy_eV": {"r²SCAN": 463.46, "HSE06": 463.7, "PBEsol": 463.06}, "shifts": [{"from": "the substrate's own line", "eV": {"r²SCAN": 0.06, "HSE06": 0.0, "PBEsol": 0.08}, "initial-state_part_in_r²SCAN_eV": -0.14, "final-state_part_in_r²SCAN_eV": 0.2}], "in_r²SCAN": {"bader_charge_without_and_with_the_hole_e": [2.3, 2.09], "correction_for_the_hole's_images_already_included_eV": 2.95}}, {"line": "O 1s", "atom": "O5", "which_is": "O bonded to 3 Ti", "atoms_like_it_with_itself": 6, "bond_lengths_ang": {"Ti": [1.93, 1.93, 2.03]}, "height_over_the_clean_face's_outermost_heavy_atom_ang": -1.4, "binding_energy_eV": {"r²SCAN": 535.66, "HSE06": 535.72, "PBEsol": 535.76}, "shifts": [{"from": "the substrate's own line", "eV": {"r²SCAN": 0.08, "HSE06": 0.07, "PBEsol": 0.09}, "initial-state_part_in_r²SCAN_eV": -0.14, "final-state_part_in_r²SCAN_eV": 0.22}], "in_r²SCAN": {"bader_charge_without_and_with_the_hole_e": [-1.19, -0.77], "correction_for_the_hole's_images_already_included_eV": 2.96}}, {"line": "O 1s", "atom": "O6", "which_is": "O bonded to 3 Ti", "atoms_like_it_with_itself": 6, "bond_lengths_ang": {"Ti": [1.78, 2.01, 2.07]}, "height_over_the_clean_face's_outermost_heavy_atom_ang": -2.4, "binding_energy_eV": {"r²SCAN": 536.18, "HSE06": 536.25, "PBEsol": 536.25}, "shifts": [{"from": "the substrate's own line", "eV": {"r²SCAN": 0.6, "HSE06": 0.61, "PBEsol": 0.58}, "initial-state_part_in_r²SCAN_eV": 0.36, "final-state_part_in_r²SCAN_eV": 0.24}], "in_r²SCAN": {"bader_charge_without_and_with_the_hole_e": [-1.13, -0.73], "correction_for_the_hole's_images_already_included_eV": 2.91}}], "agreement_of_the_functionals": {"shifts_whose_sign_they_agree_on": 3, "shifts_whose_sign_they_disagree_on": 0, "other_shifts_within_0.1_eV_of_zero_in_one_or_more": 3, "their_mean_span": "0.05 eV, or 23% of the shifts' mean size"}, "structure": {"about": "In Å, with z along the outward normal. The atoms with lines are numbered, and the slab's nearest atoms follow.", "cell_ang": [[11.325, 0.0, 0.0], [0.0, 10.247, 0.0], [0.0, 0.0, 23.0]], "atoms": ["O1 0.00 0.00 0.00", "Ti2 0.00 -1.60 -0.87", "O3 -1.89 -2.11 -0.65", "Ti4 3.78 1.18 -1.41", "O5 -1.89 1.57 -1.41", "O6 5.66 4.47 -2.37", "O 0.00 -0.65 -2.37", "Ti 5.66 3.52 -0.87", "Ti 0.00 1.18 -1.41", "O 3.78 0.00 0.00", "Ti -3.77 1.18 -1.41", "O 1.89 1.57 -1.41", "O 5.66 1.57 -1.41", "O 1.89 -2.11 -0.65", "Ti -3.78 -1.60 -0.87", "Ti -1.89 -3.95 -1.41", "O 3.78 3.02 -0.65", "Ti 5.66 4.97 -4.32", "O 0.00 -3.56 -1.41", "Ti -1.89 3.52 -0.87", "O 3.78 -0.65 -2.37", "Ti 5.66 6.30 -1.41", "O 3.77 1.60 -3.45", "O 5.66 5.12 0.00", "O 5.66 6.72 -3.45", "O -3.78 -3.56 -1.42", "O -3.78 3.02 -0.65", "O 0.00 3.02 -0.65", "O 3.77 4.57 -4.37", "O 7.55 4.57 -4.37"]}, "run_times": ["the ground state of a slab in VASP, in PBEsol and then r²SCAN and then HSE06, with its answer to a field (144 atoms): 5,806 s on 16 vCPUs (AMD EPYC).", "a core hole of a slab in VASP, in PBEsol and then r²SCAN and then HSE06, 8 runs (144 atoms): 1,518 to 3,778 s each on 16 vCPUs (AMD EPYC, Intel Xeon)."]}